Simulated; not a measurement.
{"film": "amorphous In–Ga–Zn oxide (In:Ga:Zn = 2:1:1)", "defect": "an added H₂ molecule", "series": "H₂ molecules in amorphous In–Ga–Zn oxide (In:Ga:Zn = 2:1:1), from site to site", "method": "Plane-wave PAW DFT in our DFT code, at the one k-point (¼, ¼, ¼) and at the film's own fixed lattice. r²SCAN found the structures, with the middle of a smooth cutoff at 330 eV in the searches and then at 540 eV. HSE06, DD-PBE0 and HISS are single points at those structures, at 510 eV. DD-PBE0 has 1/ε∞ = 0.267 of exact exchange, by the film's calculated ε∞, and HISS is a double range-separated hybrid. An even number of electrons was relaxed without spin, and then tested for a lower magnetic state in r²SCAN, but in the hybrids only at saddles with a narrow gap. \"HSE06, relaxed\" is no single point, but has each structure converged again in HSE06. At each charge DFT relaxed starting structures about the site, and for a full shell that stayed there a learned potential proposed more. The lowest form at the site was taken, which needn't be the lowest in the cell. Where hops were searched, it then settled, step by step, into any lower minimum that it reaches with its electrons kept, either over less than 0.2 eV or, if that minimum is no hop away, by a way no higher than its lowest hop. Values are for the settled form unless they say otherwise. Only intact H₂ was searched, and a split pair may lie lower. Its turning is treated as a harmonic vibration, which is crude in a wide void. A formation energy has the Fermi level at the conduction edge, counts O from ½O₂ and H from ½H₂ at rest, and has Kumagai and Oba's correction for a charge's images. A level (q/q′) is the Fermi level at which those charges tie. Levels are counted from the same method's conduction edge in the perfect cell, with its atoms at rest, so a negative one is in the gap and a positive one in the band. That edge is at Γ, from a 2×2×2 mesh. Electrons that spread over more than a quarter of the atoms are the band's, and give no value. Atoms' shares and charges, lengths and harmonic wavenumbers are r²SCAN's. A free energy adds the ideal gas and three modes for each atom that comes or goes, and no other change in the film's vibrations or edges. To see whether the glass itself had relaxed, each full shell's form was undone, with any missing O put back in the best of up to 25 holes. A form one hop away wasn't, and may include such a gain. It's the end of one of the lowest few hops, and others may end lower. In, Ga and Zn count as bonded to O within 2.65, 2.35 and 2.5 Å, and to H within 2.45, 2.2 and 2.25. A bond to O is broken or made if it passes that by 0.15 Å on both sides. Coordinates are in Å from the O, the vacant site, the H or the middle of two H.", "film's_making": "The film is modelled by 8 cubic, periodic and stoichiometric cells of 171 atoms, with no surface and no hydrogen of their own. A learned potential cooled each from a melt, at 10 K/ps from 1,900 to 700 K, at no pressure. r²SCAN relaxed the cells to zero pressure, though a cube keeps a shear stress of about 1 GPa, and aged them: it put a vacancy (neutral, and +2) or a proton at each O, or a hydride beside each metal atom, relaxed, undid that and relaxed again, and kept any form that was over 0.04 eV lower with no O–O or metal–metal bond. A wider search can still find lower ones. A sputtered or ALD film isn't made so, and its structure may differ.", "known_errors": "At 34 sites r²SCAN's search was repeated with twice the effort and another seed. Of their 60 forms, 49 kept their energy within 0.05 eV. Seven came out lower, by up to 0.4 eV (about 30% of r²SCAN's gap), and four higher, by up to 0.75. Forms in five compositions were relaxed again in cells eight times as large, in r²SCAN at the lower cutoff and with no new search. Some bare vacancies then gave their electrons to the band, and fell by 0.4 to 1.5 eV (30% of r²SCAN's gap or more), so the small cell can hold forms that a film wouldn't. They were all three neutral ones whose filled level lay within 0.3 eV of the conduction edge, three of 13 from there to 0.7, and seven of nine at +1 within 0.6, but none of 13 deeper forms. With electrons kept at the defect, 39 levels moved by 0.05 eV (root mean square; 4% of that gap), and 81 formation energies by 0.06, but 20 others, in which more than five atoms move over 0.5 Å, by 0.18 (15%). At the same structures, 16 r²SCAN levels differed in VASP by 0.04 eV, and 40 formation energies by 0.07 (root mean squares; 3 and 5% of the gap). From each method's conduction edge, 29 levels lay on average 0.57 eV higher in r²SCAN than in the RPA with G₀W₀'s edge, and 0.40 higher in HSE06 (19 and 14% of G₀W₀'s gap). DD-PBE0's and HISS's differed from the RPA's by 2 and 5% of it (root mean squares), though their gaps are 17% wider.", "lab_check": "We found no measured energy of H₂ in such a film, so that is unchecked. In crystalline ZnO, r²SCAN's harmonic H–H stretch was 1.4% under the one that measured lines imply.", "cell": {"atoms": "In36 Ga18 Zn18 O99", "side_Å": 13.11, "film's_density_g/cm³": 6.1}, "site": "cell 7, site 144, an O that was chosen beside its cell's widest void", "cell's_gap_eV": {"r²SCAN": 1.35, "HSE06": 2.47, "DD-PBE0": 3.33, "HISS": 3.39, "HSE06, relaxed": 2.51}, "charges": [{"charge": "0", "starting_structures": "33, of which 2 went to another place or bonding", "hydrogen_is": "H₂", "hydrogen": [{"nearest_O_Å": 2.309, "other_H_Å": 0.752, "Bader_charge_e": 0.0}, {"nearest_O_Å": 2.148, "other_H_Å": 0.752, "Bader_charge_e": -0.01}], "from_the_chosen_site_Å": 2.39, "film's_change": {"furthest_move": "O by 0.21 Å"}, "atoms_within_3.5_Å_xyz": "H 0.26 0.04 0.27; H -0.26 -0.04 -0.27; Zn 1.01 1.94 -0.90; O -2.33 -0.24 -0.80; O 1.70 -1.70 0.75; O 1.79 1.86 0.80; O -0.37 1.74 -2.18; In -2.60 0.97 0.95; O -1.02 1.75 2.12; In 2.73 -0.83 -0.87; O -1.29 -2.55 1.04; Ga 0.47 -3.06 1.17; In -2.21 -2.46 -0.88; In -2.03 0.65 -2.69; O 0.05 -0.85 3.35; O -0.47 -2.78 -2.00", "H's_wavenumbers_cm⁻¹": [4224, 599, 541, 515, 414, 186], "formation_energy_eV": {"r²SCAN": 0.24, "HSE06": 0.32, "DD-PBE0": 0.31, "HISS": 0.25, "HSE06, relaxed": 0.33}, "a_lower_form_one_hop_away": {"hop": "from H₂ to one H on metal and a hydroxyl", "barrier_in_r²SCAN_eV": 0.29, "formation_energy_eV": {"r²SCAN": -0.01, "HSE06": 0.02, "DD-PBE0": 0.0, "HISS": -0.01, "HSE06, relaxed": 0.01}}, "to_add_for_a_free_energy_eV": {"for its H, against 0.05 bar of H₂": {"100 °C": 0.6, "250 °C": 0.81, "400 °C": 1.01}}}], "note_on_the_runs": "A run of rough relaxations has up to four, with the time of all and the steps of the longest.", "run_times": ["rough r²SCAN relaxations of a search, in our DFT code, 11 runs (171 to 173 atoms): 58 to 1,021 s each on 8 vCPUs (AMD EPYC, Intel Xeon).", "relaxations with a learned potential, and not DFT (173 atoms): 7 s on one shared H100.", "r²SCAN relaxation and single point, in our DFT code (173 atoms): 347 s on 8 vCPUs (Intel Xeon).", "single points in HSE06, DD-PBE0, HISS, with the search for lower states, in our DFT code, 2 runs (171 to 173 atoms): 38 to 50 s each on one H200.", "HSE06 relaxation and single point, in our DFT code, 2 runs (171 to 173 atoms): 22 to 29 s each on one H200.", "r²SCAN force constants by finite differences, in our DFT code (173 atoms): 500 s on 8 vCPUs (AMD EPYC).", "the molecule H₂ in each method, in our DFT code (2 atoms): 179 s on 8 vCPUs (AMD EPYC).", "r²SCAN relaxation and single point, in our DFT code (171 atoms): 12 s on one H200.", "single points in r²SCAN, HSE06, DD-PBE0, HISS, with the search for lower states, in our DFT code (171 atoms): 121 s on one H200.", "single points in HSE06, with the search for lower states, in our DFT code (171 atoms): 41 s on one H200."]}